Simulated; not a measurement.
{"formula": "Ni8RhSe8", "space_group": "Fm-3m", "property": "magnetic moments under pressure", "method": {"name": "r²SCAN, from cells of slightly less and more volume with the shape and atoms relaxed, at 0 K", "program": "dft", "known_error": "In our tests of r²SCAN on three strongly magnetic metals, the net moment's fall with pressure was within 12% of the measured one in two of them, but three times too small in YFe₂, and in 29 crystals whose d ln m/d ln V was 1 or more, another meta-GGA found no magnetic order in half, and typically differed by a factor of two in the rest."}, "caution": "The crystal's structure or ground state is in some doubt; see the notes after the results.", "structure": {"cell": {"a": 10.498}, "sites": [["Ni", "32f", 0.3762, 0.3762, 0.3762], ["Rh", "4a", 0, 0, 0], ["Se", "8c", 0.25, 0.25, 0.25], ["Se", "24e", 0.2408, 0, 0]], "relaxed_in": "r²SCAN", "starting_structure": "a guess, made by putting other elements into another crystal's structure, and relaxing or resizing it with learned potentials"}, "values": {"log_moment_slope_with_log_volume": 1.0, "hydrostatic_bulk_modulus_GPa": 105}, "ground_state": {"method": "r²SCAN", "program": "dft", "energy_above_hull_meV_per_atom": 8, "magnetic_order": "ferromagnetic", "kind_of_order_is_decided_in_this_method": false}, "notes_on_the_results": {"notes": ["With 2% less and more volume (steps of 0.02 in ln V), and the shape and atoms relaxed, in the same magnetic order, the pressure changes by +2.22 and −1.99 GPa, which is a bulk modulus of 105 GPa.", "The integral of the spin density's size, which is 0.17 μB per atom, changes by −2.03% when squeezed and by +1.97% when stretched, so d ln m/d ln V is 1.00. The net moment changes by −0.060 and +0.056 μB per formula unit.", "The remaining notes are on the crystal's structure and ground state.", "The magnetic order is undecided, since the lowest states are too close to rank with confidence. DFT often gives a metal weak moments that the real one lacks, so this one's may not be real."]}, "run_times": {"this_property": ["r²SCAN relaxation in a fixed cell, 3 runs (17 atoms, 7×7×7 k-mesh, spin-polarised): from 20 s to 36 s (both of those: 3 steps) on 16 vCPUs, summing to 89 s."]}}